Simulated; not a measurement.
{"formula": "BaFe2N2", "space_group": "Ibam", "property": "magnetic ordering temperature, exchange couplings and magnons", "method": {"name": "r²SCAN linear response, with a classical Monte Carlo", "program": "The DFT code and UppASD 6.0.2", "known_error": "On insulators it came within a fifth of the measured ordering temperature for 10 of 16 in our first test, but within a quarter for only 3 of 11 in a second, where it gave 0.5 to 5 times the measured one."}, "notes": ["These values belong to the calculated collinear order, which may well not be the real one, and another order would have others.", "The spins are turned slightly, with all the electrons free to relax, and the energy is mapped on E = −Σ J e·e over pairs of unit vectors, so a positive J favours parallel spins.", "The response is on a k-mesh of 180 points, with 112 empty bands and a smearing of 0.05 eV.", "The model leaves out anisotropy, which can hold a collinear order against a small gain.", "The Curie–Weiss temperature is much rougher than an ordering temperature, and can have the wrong sign where couplings compete.", "A coupling's neighbours are the number of such pairs that an atom of its first site has, on average.", "With the same couplings, quantum spins S would have mean-field and Curie–Weiss temperatures (S + 1)/S times as large as these classical ones.", "For Cr, Mn, Fe and Ni, r²SCAN's couplings are about 1.1 to 1.7 times too strong (judging by Alaei et al., arXiv:2504.15764). Classical spins order too low, which partly hides that in the temperature.", "The remaining notes are on the crystal's structure and ground state.", "r²SCAN can choose the wrong magnetic order, or give one to a crystal that really has none.", "r²SCAN puts the magnetic metals Cr, Fe and Co too low in energy beside many of their compounds, so this crystal's energy above the hull may be too high."], "caution": "Some of these results are doubtful; see the notes after them.", "values": {"neel_temperature_K": null, "mean_field_temperature_K": null, "curie_weiss_temperature_K": -2310, "model_keeps_the_order": false, "magnon_bandwidth_meV": null, "mean_spins_with_what_they_induce_μB": {"Fe": 2.97}, "chief_couplings": [{"pair": "Fe–Fe", "distance_Å": 2.38, "neighbours": 1, "spins": "opposed", "J_meV": -269.5}, {"pair": "Fe–Fe", "distance_Å": 3.22, "neighbours": 2, "spins": "parallel", "J_meV": -64.9}, {"pair": "Fe–Fe", "distance_Å": 3.67, "neighbours": 2, "spins": "opposed", "J_meV": -95.7}, {"pair": "Fe–Fe", "distance_Å": 4.8, "neighbours": 2, "spins": "opposed", "J_meV": -1.5}, {"pair": "Fe–Fe", "distance_Å": 4.9, "neighbours": 1, "spins": "opposed", "J_meV": -26.7}, {"pair": "Fe–Fe", "distance_Å": 5.42, "neighbours": 2, "spins": "opposed", "J_meV": 13.3}, {"pair": "Fe–Fe", "distance_Å": 6.02, "neighbours": 2, "spins": "parallel", "J_meV": 15.0}]}, "structure": {"cell": {"a": 5.831, "b": 6.648, "c": 9.212}, "sites": [["Ba", "4a", 0, 0, 0.25], ["Fe", "8j", 0.1172, 0.3537, 0], ["N", "8j", 0.2093, 0.6205, 0]], "relaxed_in": "r²SCAN", "starting_structure": "a calculated one from the Materials Project"}, "ground_state": {"method": "r²SCAN", "program": "dft", "energy_above_hull_meV_per_atom": 22, "magnetic_order": "antiferromagnetic"}, "notes_on_the_results": {"notes": ["In this calculation it is an insulator.", "All of one atom's couplings add up to: Fe +349 meV. In such a sum each counts as positive where it favours this order. The model fades them out between 7 and 14 Å, and each sum is of the faded ones, though the chief couplings are given whole. In the model, parallel spins lie 473 meV per spin above this order, with the structure held.", "Cooled in UppASD, the model ends in a spiral or canted state, 2.2 meV per spin below this order. That gain is 1.3% of the cooled state's energy. In that state the Fe–Fe pairs at 3.22 Å that are parallel in this order have a mean cosine of +0.50, and the Fe–Fe pairs at 3.67 Å that are opposed in this order have a mean cosine of −0.84.", "In a classical Monte Carlo (UppASD) the cooled state orders at 180 K, against 1370 K in mean field. Since that state isn't the collinear order that was calculated, neither of its temperatures is given as a value. Couplings from small turns may not hold so far from the calculated order, so they suggest only that turning some spins would lower it. In one direction its order has next to no stiffness, since its layers or chains are hardly coupled or since couplings cancel, and a lone layer or chain of such spins never quite orders. So the Monte Carlo's figure is only an estimate: the temperature at which the order spreads across the finite sample that was simulated, or across one of its layers. Whether and where the real crystal orders would depend on its anisotropy and on quantum fluctuations, which are left out.", "The remaining notes are on the crystal's structure and ground state.", "The crystal's relaxation began in space group I4/mcm with 10 atoms in the primitive cell, and didn't keep that symmetry.", "Without a U, the gap in r²SCAN of a compound with moments on an open d shell can be several times too narrow."]}, "run_times": {"this_property": ["r²SCAN single point (10 atoms, 75 k-points, spin-polarised, light settings): 14 s on 4 vCPUs (Intel Xeon).", "r²SCAN single point with exchange couplings (10 atoms, 180 k-points, spin-polarised): 3.1 min on 16 vCPUs (AMD EPYC).", "UppASD, classical Heisenberg Monte Carlo temperature scan with the model's ground state (4 spins and 502 couplings per cell, supercells of some thousands of spins): 42 s on 16 vCPUs (AMD EPYC).", "Together these used 62 vCPU-minutes."]}}